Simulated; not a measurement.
{"formula": "Ba3Rh2Sn2", "space_group": "Pbcm", "property": "orbital make-up of the electronic states", "method": {"name": "r²SCAN, with Löwdin's projections of the states", "program": "our DFT code", "known_error": "In our tests on 61 crystals, our DFT code and VASP agreed within 0.05 eV on a centre and 1 point on a share nine times in ten, but another choice of orbitals often changes a share by 10 to 60% of itself, and typically moves a centre by 0.1 eV, or by 0.3 for an early metal's d and 0.7 for a metal's p."}, "notes": ["Our DFT code projects the states on free atoms' orbitals, made orthogonal by Löwdin's method, and our own script averages over energy, so counts and shares are approximate.", "A shell's centre is the mean energy of the middle 80% of its filled states, over all its element's atoms, and its marks are the means around their 10% and 90% points. Its count includes its share of the bonds, so a formally empty shell has one too.", "Energies are from the Fermi level, and states are counted down to −12 eV, or −17 for Ba 5p, Sn 5s and Sn 5p. A shell may have gaps between its marks, so its centre is a mean and needn't be a level. Weight in a distant band can pull a mark far out, and the centre too.", "Densities of states are of both spins, and are converged to about 5%, except beside narrow peaks and in dips. Those at the Fermi level are averaged over about 0.1 eV, so beside a steep edge they take in its tail.", "The rest of the states lies in shells that aren't named, such as most elements' outer s, or in no orbital, as between the atoms. Most metals' empty p shells aren't projected on, so their neighbours' counts and shares take in part of that weight.", "The empty d shell of Ba is projected on for the shares, and not for the counts.", "The d shell of Ba is wide enough to take in part of the neighbours' states, so its weight at the Fermi level can be too high.", "These states are calculated without spin–orbit coupling, which would split Ba 5p and Sn 5p."], "values": {"filled_shells": {"Ba 5p": {"electrons_per_atom": 6.0, "centre_eV": -13.68, "lower_mark_eV": -14.2, "upper_mark_eV": -13.3}, "Rh 4d": {"electrons_per_atom": 8.7, "centre_eV": -1.7, "lower_mark_eV": -2.8, "upper_mark_eV": -0.8}, "Sn 5s": {"electrons_per_atom": 1.6, "centre_eV": -7.09, "lower_mark_eV": -7.6, "upper_mark_eV": -4.9}, "Sn 5p": {"electrons_per_atom": 3.4, "centre_eV": -1.77, "lower_mark_eV": -4.0, "upper_mark_eV": -0.3}}, "states_at_the_fermi_level_per_eV_per_atom": 0.56, "mean_states_per_eV_per_atom_in_ranges_from_the_fermi_level": {"−1.5 to 0 eV": 1.12, "−0.3 to 0 eV": 0.81, "0 to 0.3 eV": 0.49, "0 to 1.5 eV": 0.56}, "shares_at_the_fermi_level_percent": {"Sn 5p": 37, "Rh 4d": 27, "Ba 5d": 27, "Sn 5s": 1, "the rest": 7}, "states_at_the_fermi_level_per_eV_per_atom_of_its_element": {"Ba 5d": 0.36, "Rh 4d": 0.54, "Sn 5s": 0.015, "Sn 5p": 0.73}}, "structure": {"cell": {"a": 6.578, "b": 8.82, "c": 14.497}, "sites": [["Ba", "4d", 0.1521, 0.2278, 0.25], ["Ba", "8e", 0.344, 0.602, 0.5916], ["Rh", "8e", 0.1224, 0.5313, 0.0867], ["Sn", "4c", 0.1127, 0.25, 0], ["Sn", "4d", 0.3224, 0.5852, 0.25]], "relaxed_in": "r²SCAN", "starting_structure": "a calculated one from the Alexandria database"}, "ground_state": {"method": "r²SCAN", "program": "our DFT code", "energy_above_hull_meV_per_atom": 15, "magnetic_order": "none"}, "notes_on_the_results": {"notes": ["Within 1.5 eV of the Fermi level the density of states, per eV and atom and averaged over about 0.1 eV, is highest (3.04) at the lower end of that range. Within 1.5 eV of the Fermi level it is lowest (0.27) at +0.35 eV."]}, "run_times": {"this_property": ["Our DFT code, r²SCAN single point with density of states, 2 runs (28 atoms, 72 k-points, 400-point k-mesh for the density of states): 1.7 to 5.3 min each on 16 vCPUs.", "Of these, the runs added for the analysis of the shells (methods run: r²SCAN) used 84 vCPU-minutes.", "Of these, the runs added for the analysis of the Fermi level (methods run: r²SCAN) used 27 vCPU-minutes.", "A calculation may also rest on runs that weren't added for it."]}}